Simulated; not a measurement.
{"material": "amorphous SiO₂/largely crystalline HfO₂ with an oxide layer of 75% Ga and 25% Nd", "family": "dipole layers between amorphous silica and largely crystalline hafnia", "design": {"dopant": "Ga", "codopant": "Nd", "share": 25}, "added_cations_1e14_per_cm2": {"Ga": 5.44, "Nd": 1.81}, "method": "Learned potentials made this structure. NEP89 quenched the two films, and PET-MAD relaxed them, and then, with every mass set to 25 u, melted the middle of the stack at 5000 K, held it at 3200 K for 4.5 ps, cooled it to 1400 K in 9 ps and then to 100 K, and relaxed it. r²SCAN in our DFT code at 500 eV (PAW, Γ point, dipole correction) then relaxed it for up to 12 steps, towards 0.12 eV/Å. Atoms tagged 0 stayed where the potentials put them, and those tagged 2 moved as one body. The undoped stacks' and crystalline oxides' values were calculated beforehand in our DFT code, with the same PAW files. A threshold shift is the vacuum step of a blank, which is the same stack with a layer of HfO₂, less this stack's. The learned potential is poor for open 4f shells, so it melted La in place of Nd, and only the DFT relaxation tells the two apart. There Nd is trivalent, with its 4f electrons held in the core, so their levels are left out of the gap.", "check_against_measurements": "This method missed its check: for six elements, differences between mean shifts were 0.32 V off, where 0.25 was allowed and predicting no change gives 0.44. That supports a large change's direction, and not its size. The other quantities are unchecked. No measured shift was compared for Ga. No measured shift was compared for Nd.", "limits": "There is no silicon channel, gate metal or fixed charge, and the layer was put at the interface by hand. The potentials have no explicit long-range electrostatics. PET-MAD's energies favour large dipoles more than r²SCAN's do, so it probably exaggerates differences between layers. The slab's free faces can set its gap. The melt's height is fixed by an assumed volume for each oxide, which the added thickness mostly repeats.", "note": "This is one small glass. Its step scatters from glass to glass by 0.6 to 1.2 V, depending on the layer, so only the mean of many is a prediction. A state's shares are as our DFT code divides it among the atoms, and another division would give other shares.", "caution": "Some of these results are doubtful; see the notes after them.", "zero_of_the_shifts": "The blank only adds HfO₂ to HfO₂, which should shift nothing, yet its vacuum step lies 0.26 ± 0.05 V from that of the stack with no layer, for an unknown cause. So the zero of these shifts is unsure by about that much, and those from the blank were mostly more negative than the measured ones. This layer's mean shift is negative from the blank and positive from the stack with no layer, so the calculation doesn't show which way it moves a threshold.", "threshold_shift_of_all_cells_V": {"mean": -0.177, "standard_error": 0.075, "cells": 128, "mean_from_the_stack_with_no_layer": 0.088}, "r2SCAN": {"vacuum_step_hafnia_less_silica_eV": 0.462, "slab_gap_eV": 2.841, "highest_filled_state_shares": {"O": 0.95, "Si": 0.0, "Hf": 0.05, "Ga": 0.0, "Nd": 0.0}, "lowest_empty_state_shares": {"O": 0.57, "Si": 0.11, "Hf": 0.03, "Ga": 0.29, "Nd": 0.0}, "threshold_shift_V": -2.055, "largest_force_left_eV_per_angstrom": 0.059, "dopants": {"Ga": {"effective_coordination_number": 3.9, "oxygen_bond_angstrom": 1.865, "share_of_its_oxygens_on_Si": 0.43, "share_of_its_oxygens_on_Hf": 0.65}, "Nd": {"effective_coordination_number": 6.0, "oxygen_bond_angstrom": 2.428, "share_of_its_oxygens_on_Si": 0.55, "share_of_its_oxygens_on_Hf": 0.55}}, "Si_O_Si_bridges": 40, "oxygens_on_one_Si": 16, "O_O_bonds": 0}, "structure_from_the_learned_potentials": {"cell_angstrom": [10.5, 10.5, 29.0], "elements": "O O O Si O O Si O O Si Si Si O O Si Si O Si O Si O Si Si Si O O Si O Si O O O Si Si O O Si O O Si O O Si O O O O O O O O O O Si O Si Si O O Si O O O O O O O O Si O O O O O O O Hf Hf Hf Hf Hf Hf O Hf O Hf O O O O Hf O Hf O O O Hf O O Hf O O O O O O Hf Hf O O O O Hf Hf O O O O O O O O O O Hf O O O O O Hf Hf Hf Hf O Hf O Hf O O O O O Hf Ga O O Ga Ga Nd O O O O O Nd Ga O O O O Ga O Ga", "tags": "10010000100000111011110111110010001010000100001011110011000110000111010121122221211111121222112222112211111121212121211121222121221122221212122111111111111111111111", "positions_angstrom": [[2.932, 9.97, 14.786], [1.394, 6.51, 7.613], [8.62, 4.161, 5.356], [1.086, 6.925, 11.297], [8.257, 10.079, 8.895], [5.277, 7.773, 5.828], [3.845, 8.242, 6.395], [9.301, 0.424, 6.794], [4.808, 8.381, 10.331], [4.896, 7.31, 9.106], [1.675, 0.043, 8.981], [8.517, 4.153, 8.484], [9.757, 8.275, 7.527], [2.667, 0.768, 7.944], [8.25, 9.499, 10.477], [6.8, 1.519, 11.231], [5.395, 1.63, 12.118], [6.628, 7.547, 6.681], [4.874, 5.882, 9.964], [1.522, 1.44, 11.725], [3.952, 2.32, 10.035], [4.023, 8.137, 11.746], [4.367, 3.67, 6.398], [6.871, 9.833, 16.668], [9.55, 9.941, 11.363], [4.559, 4.103, 11.936], [0.364, 4.183, 12.333], [1.289, 5.328, 11.602], [2.022, 5.938, 6.23], [6.277, 7.185, 8.248], [7.992, 7.904, 10.715], [3.202, 4.806, 6.264], [3.911, 0.792, 6.934], [8.727, 9.536, 7.445], [6.489, 2.323, 9.841], [3.847, 7.892, 7.999], [1.528, 0.11, 14.556], [3.892, 2.138, 5.976], [4.679, 3.568, 7.988], [0.535, 7.675, 8.334], [0.061, 2.708, 6.524], [7.839, 2.341, 12.143], [7.195, 4.681, 6.026], [7.486, 8.92, 6.614], [1.434, 8.998, 8.577], [0.747, 5.16, 5.514], [10.137, 7.009, 16.552], [3.81, 9.864, 6.153], [0.273, 7.097, 9.868], [7.058, 10.447, 11.096], [4.354, 9.174, 12.873], [2.88, 2.054, 12.391], [7.202, 4.192, 7.564], [10.064, 4.243, 6.175], [9.328, 4.864, 12.311], [5.194, 5.534, 11.53], [5.148, 2.332, 8.916], [7.341, 6.294, 5.965], [0.371, 0.977, 8.78], [4.167, 2.578, 11.6], [1.952, 0.38, 10.564], [2.702, 7.331, 5.641], [9.688, 4.899, 7.627], [8.979, 2.593, 8.6], [5.714, 4.137, 5.548], [2.47, 7.775, 11.308], [6.774, 5.443, 12.034], [8.284, 4.909, 9.838], [9.943, 1.676, 7.649], [4.529, 6.694, 12.442], [5.21, 1.019, 7.93], [0.336, 9.434, 14.702], [9.908, 0.984, 23.644], [6.501, 9.832, 20.027], [3.406, 3.58, 17.531], [1.159, 3.377, 21.628], [2.911, 4.794, 22.11], [1.158, 2.132, 23.216], [8.164, 7.376, 23.219], [9.67, 6.027, 18.159], [6.41, 4.796, 22.109], [8.271, 3.368, 19.556], [0.542, 2.724, 11.496], [8.067, 8.7, 19.39], [5.776, 9.215, 17.693], [4.7, 4.044, 15.874], [3.782, 0.361, 17.288], [8.17, 8.626, 21.637], [7.951, 1.808, 18.369], [1.16, 5.905, 21.829], [9.911, 10.041, 22.122], [1.162, 8.626, 21.636], [1.083, 3.471, 19.415], [9.887, 4.694, 19.95], [9.914, 8.673, 23.599], [2.91, 8.675, 23.592], [8.16, 2.13, 23.214], [2.908, 3.427, 23.584], [9.856, 7.544, 19.46], [7.624, 3.891, 13.308], [9.909, 3.426, 23.59], [4.659, 0.656, 21.826], [9.769, 9.99, 19.89], [3.853, 2.322, 15.32], [0.14, 7.512, 12.475], [0.916, 4.803, 17.857], [4.636, 10.385, 19.02], [2.69, 5.855, 17.557], [4.662, 5.909, 21.821], [6.44, 9.154, 15.239], [6.407, 3.426, 23.58], [8.307, 9.709, 17.528], [2.908, 10.043, 22.118], [7.661, 2.734, 16.523], [2.915, 6.232, 23.638], [6.511, 4.414, 19.966], [8.162, 0.653, 21.83], [6.038, 3.747, 17.422], [7.627, 6.868, 18.45], [4.908, 1.802, 19.301], [2.909, 0.986, 23.64], [1.353, 1.491, 15.361], [1.158, 0.654, 21.831], [4.657, 3.382, 21.626], [6.409, 10.044, 22.118], [9.996, 2.186, 19.737], [6.411, 6.232, 23.637], [3.388, 5.464, 15.588], [8.166, 3.377, 21.628], [8.162, 5.906, 21.826], [9.93, 0.823, 18.225], [4.696, 3.717, 19.31], [4.658, 2.132, 23.21], [4.663, 7.379, 23.216], [9.91, 6.231, 23.642], [9.911, 4.792, 22.114], [1.331, 1.878, 18.14], [1.162, 7.378, 23.22], [0.685, 9.654, 17.681], [6.412, 8.674, 23.59], [2.866, 9.85, 19.929], [4.661, 8.631, 21.634], [6.407, 0.986, 23.638], [1.145, 8.725, 19.515], [10.384, 9.256, 12.809], [8.487, 4.362, 17.718], [4.598, 5.79, 18.289], [8.364, 6.153, 11.086], [2.798, 1.822, 16.916], [5.003, 0.567, 14.44], [9.591, 1.899, 16.464], [1.98, 7.112, 18.934], [8.8, 3.568, 14.85], [2.482, 7.618, 16.389], [5.999, 5.931, 15.825], [4.472, 7.616, 15.121], [0.804, 8.354, 16.347], [6.276, 3.29, 14.64], [1.02, 0.406, 12.943], [2.852, 4.363, 19.972], [0.789, 3.814, 13.839], [6.353, 5.831, 17.637], [6.742, 0.933, 16.187], [0.01, 2.806, 15.141]]}, "structure_after_r2SCAN": {"cell_angstrom": [10.5, 10.5, 29.0], "elements": "O O O Si O O Si O O Si Si Si O O Si Si O Si O Si O Si Si Si O O Si O Si O O O Si Si O O Si O O Si O O Si O O O O O O O O O O Si O Si Si O O Si O O O O O O O O Si O O O O O O O Hf Hf Hf Hf Hf Hf O Hf O Hf O O O O Hf O Hf O O O Hf O O Hf O O O O O O Hf Hf O O O O Hf Hf O O O O O O O O O O Hf O O O O O Hf Hf Hf Hf O Hf O Hf O O O O O Hf Ga O O Ga Ga Nd O O O O O Nd Ga O O O O Ga O Ga", "tags": "10010000100000111011110111110010001010000100001011110011000110000111010121122221211111121222112222112211111121212121211121222121221122221212122111111111111111111111", "positions_angstrom": [[2.65, 10.122, 14.597], [1.394, 6.51, 7.613], [8.62, 4.161, 5.356], [1.047, 6.989, 11.262], [8.257, 10.079, 8.895], [5.277, 7.773, 5.828], [3.845, 8.242, 6.395], [9.301, 0.424, 6.794], [4.826, 8.392, 10.318], [4.896, 7.31, 9.106], [1.675, 0.043, 8.981], [8.517, 4.153, 8.484], [9.757, 8.275, 7.527], [2.667, 0.768, 7.944], [8.181, 9.531, 10.458], [6.755, 1.548, 11.264], [5.316, 1.656, 12.101], [6.628, 7.547, 6.681], [4.775, 5.885, 9.912], [1.427, 1.544, 11.636], [3.925, 2.321, 9.995], [3.943, 8.186, 11.687], [4.367, 3.67, 6.398], [6.496, 10.029, 16.452], [9.504, 9.983, 11.264], [4.499, 4.138, 11.884], [0.27, 4.269, 12.22], [1.257, 5.401, 11.564], [2.022, 5.938, 6.23], [6.277, 7.185, 8.248], [7.92, 7.944, 10.684], [3.202, 4.806, 6.264], [3.911, 0.792, 6.934], [8.727, 9.536, 7.445], [6.47, 2.346, 9.855], [3.847, 7.892, 7.999], [1.261, 0.307, 14.452], [3.892, 2.138, 5.976], [4.679, 3.568, 7.988], [0.535, 7.675, 8.334], [0.061, 2.708, 6.524], [7.778, 2.379, 12.176], [7.195, 4.681, 6.026], [7.486, 8.92, 6.614], [1.434, 8.998, 8.577], [0.747, 5.16, 5.514], [9.732, 7.254, 16.27], [3.81, 9.864, 6.153], [0.207, 7.108, 9.839], [6.996, 10.479, 11.08], [4.189, 9.227, 12.823], [2.792, 2.123, 12.321], [7.202, 4.192, 7.564], [10.064, 4.243, 6.175], [9.25, 4.972, 12.186], [5.086, 5.587, 11.488], [5.148, 2.332, 8.916], [7.341, 6.294, 5.965], [0.371, 0.977, 8.78], [4.103, 2.613, 11.558], [1.923, 0.412, 10.554], [2.702, 7.331, 5.641], [9.688, 4.899, 7.627], [8.979, 2.593, 8.6], [5.714, 4.137, 5.548], [2.426, 7.829, 11.152], [6.671, 5.559, 11.93], [8.222, 4.949, 9.791], [9.943, 1.676, 7.649], [4.392, 6.732, 12.39], [5.21, 1.019, 7.93], [0.054, 9.643, 14.568], [9.476, 1.301, 23.349], [6.095, 10.155, 19.731], [3.014, 3.84, 17.238], [0.727, 3.694, 21.333], [2.48, 5.112, 21.814], [0.727, 2.449, 22.92], [7.733, 7.694, 22.924], [9.271, 6.286, 17.888], [5.979, 5.113, 21.813], [7.856, 3.637, 19.289], [0.499, 2.85, 11.324], [7.646, 8.938, 19.144], [5.371, 9.397, 17.447], [4.351, 4.289, 15.606], [3.487, 0.605, 16.974], [7.738, 8.943, 21.341], [7.552, 2.056, 18.124], [0.729, 6.222, 21.533], [9.48, 10.358, 21.827], [0.731, 8.944, 21.34], [0.664, 3.733, 19.146], [9.469, 4.975, 19.655], [9.483, 8.99, 23.303], [2.478, 8.992, 23.297], [7.728, 2.447, 22.919], [2.477, 3.744, 23.289], [9.434, 7.81, 19.18], [7.468, 4.035, 13.206], [9.478, 3.743, 23.294], [4.228, 0.974, 21.53], [9.356, 10.249, 19.624], [3.548, 2.566, 15.052], [0.139, 7.615, 12.438], [0.485, 5.0, 17.52], [4.239, 10.624, 18.765], [2.287, 6.053, 17.283], [4.23, 6.226, 21.526], [6.08, 9.344, 15.03], [5.976, 3.743, 23.284], [7.923, 9.933, 17.299], [2.477, 10.36, 21.823], [7.282, 2.95, 16.294], [2.483, 6.549, 23.342], [6.093, 4.712, 19.662], [7.731, 0.97, 21.534], [5.634, 3.931, 17.184], [7.236, 7.11, 18.184], [4.421, 2.062, 19.024], [2.478, 1.304, 23.345], [1.07, 1.663, 15.275], [0.726, 0.972, 21.536], [4.226, 3.7, 21.33], [5.978, 10.361, 21.822], [9.578, 2.464, 19.467], [5.98, 6.55, 23.341], [3.035, 5.702, 15.305], [7.734, 3.694, 21.332], [7.731, 6.223, 21.53], [9.541, 1.059, 18.0], [4.28, 3.978, 19.05], [4.227, 2.45, 22.914], [4.232, 7.696, 22.92], [9.479, 6.548, 23.346], [9.48, 5.109, 21.818], [0.966, 2.124, 17.918], [0.73, 7.695, 22.925], [0.314, 9.896, 17.435], [5.981, 8.992, 23.294], [2.443, 10.12, 19.624], [4.23, 8.948, 21.338], [5.976, 1.303, 23.343], [0.738, 8.959, 19.249], [10.291, 9.347, 12.725], [8.054, 4.623, 17.45], [4.214, 6.031, 17.958], [8.303, 6.211, 11.022], [2.474, 2.073, 16.703], [4.656, 0.725, 14.35], [9.179, 2.009, 16.184], [1.5, 7.325, 18.62], [8.59, 3.901, 14.76], [2.13, 7.83, 16.149], [5.68, 6.112, 15.567], [4.164, 7.817, 14.996], [0.456, 8.549, 16.159], [6.057, 3.481, 14.455], [0.804, 0.606, 12.842], [2.422, 4.679, 19.643], [0.604, 3.851, 13.722], [6.008, 6.005, 17.395], [6.359, 1.126, 15.972], [-0.265, 3.009, 15.071]]}, "notes_on_the_results": {"known_limit": "Where our DFT code holds a lanthanide's 4f shell in the core, it uses pslibrary's PAW files with an added f projector. That projector was set by agreement with VASP, so a repeat in VASP isn't wholly independent. "}, "run_times": ["melt and quench of 2 cells with the learned potential PET-MAD, 64 runs (164 atoms): 2,640 to 5,559 s each on 4 vCPUs (AMD EPYC, Intel Xeon).", "r²SCAN relaxation in our DFT code, 128 runs (164 atoms): 117 to 1,167 s each on 16 vCPUs (AMD EPYC, Intel Xeon).", "HSE06 single point in our DFT code, 4 runs (164 atoms): 481 to 775 s each on 16 vCPUs (AMD EPYC, Intel Xeon)."]}